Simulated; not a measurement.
{"formula": "FeOF", "space_group": "P4_2/m", "property": "band gap and magnetic moments under pressure", "method": {"name": "r²SCAN+U (U = 2.5 eV on Fe), from cells of slightly less and more volume with the shape and atoms relaxed, at 0 K", "program": "dft", "known_error": "In our tests of r²SCAN on nine mostly stiff crystals without moments, the gap's dE/d ln V was on average 1.0 eV from the measured one and its dE/dP 7 meV per GPa, though a soft crystal's error per GPa can be many times that, and those tests say nothing of a magnet's slopes."}, "notes": ["The remaining notes are on the crystal's structure and ground state.", "In our tests on oxides, the gap in r²SCAN with a U missed measured ones by 0.5 eV on average, and was about as often too wide as too narrow.", "r²SCAN+U can choose the wrong magnetic order, or give one to a crystal that really has none."], "caution": "Some of these results are doubtful; see the notes after them.", "values": {"gap_slope_with_pressure_meV_per_GPa": 3.9, "gap_slope_with_log_volume_eV": -0.57, "least_direct_gap_slope_with_log_volume_eV": -0.04, "log_moment_slope_with_log_volume": 0.1, "hydrostatic_bulk_modulus_GPa": 144}, "structure": {"cell": {"a": 6.567, "c": 3.038}, "sites": [["Fe", "4j", 0.2267, 0.2371, 0], ["O", "4j", 0.2596, 0.9515, 0], ["F", "4j", 0.2638, 0.5537, 0]], "relaxed_in": "r²SCAN+U (U = 2.5 eV on Fe)", "starting_structure": "a calculated one from the Materials Project"}, "ground_state": {"method": "r²SCAN+U", "program": "dft", "energy_above_hull_meV_per_atom": 2, "band_gap_eV": 2.73, "magnetic_order": "antiferromagnetic"}, "notes_on_the_results": {"notes": ["With 2% less and more volume (steps of 0.02 in ln V), and the shape and atoms relaxed, in the same magnetic order, the pressure changes by +3.05 and −2.72 GPa, which is a bulk modulus of 144 GPa. Each 1% of volume changes a by 0.41% and c by 0.18%.", "The r²SCAN+U gap changes by +11 meV when squeezed and by −11 meV when stretched, so dE/d ln V is −0.57 eV and dE/dP is 3.9 meV per GPa.", "The least direct gap changes by 0 meV when squeezed and by −2 meV when stretched, so its dE/d ln V is −0.04 eV and its dE/dP is 0.3 meV per GPa. The two sides differ, so that slope is rough.", "The integral of the spin density's size, which is 1.50 μB per atom, changes by −0.21% when squeezed and by +0.20% when stretched, so d ln m/d ln V is 0.10.", "A slope of under 1 eV in the volume is within the method's error, so even its sign is unsure."]}, "run_times": {"this_property": ["r²SCAN+U relaxation in a fixed cell, 5 runs (12 atoms, 300 k-points, spin-polarised): from 16 s (1 step) to 32 s (6 steps) on 16 vCPUs (AMD EPYC), summing to 2.0 min.", "r²SCAN+U single point with band energies, 3 runs (12 atoms, 300 k-points, spin-polarised): from 14 s (bands at 78 k-points) to 16 s (bands at 81 k-points) on 16 vCPUs (AMD EPYC), summing to 46 s.", "Together these used 44 vCPU-minutes."]}}